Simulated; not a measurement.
{"formula": "BaAu10Bi", "space_group": "Pmmm", "property": "orbital make-up of the electronic states", "method": {"name": "r²SCAN, with Löwdin's projections of the states", "program": "our DFT code", "known_error": "In our tests on 61 crystals, our DFT code and VASP agreed within 0.05 eV on a centre and 1 point on a share nine times in ten, but another choice of orbitals often changes a share by 10 to 60% of itself, and typically moves a centre by 0.1 eV, or by 0.3 for an early metal's d and 0.7 for a metal's p."}, "notes": ["Our DFT code projects the states on free atoms' orbitals, made orthogonal by Löwdin's method, and our own script averages over energy, so counts and shares are approximate.", "A shell's centre is the mean energy of the middle 80% of its filled states, over all its element's atoms, and its marks are the means around their 10% and 90% points. Its count includes its share of the bonds, so a formally empty shell has one too.", "Energies are from the Fermi level, and states are counted down to −12 eV, or −17 for Ba 5p, Bi 6s and Bi 6p. A shell may have gaps between its marks, so its centre is a mean and needn't be a level. Weight in a distant band can pull a mark far out, and the centre too.", "Densities of states are of both spins, and are converged to about 5%, except beside narrow peaks and in dips. Those at the Fermi level are averaged over about 0.1 eV, so beside a steep edge they take in its tail.", "The rest of the states lies in shells that aren't named, such as most elements' outer s, or in no orbital, as between the atoms. Most metals' empty p shells aren't projected on, so their neighbours' counts and shares take in part of that weight.", "The empty d shell of Ba is projected on for the shares, and not for the counts.", "The d shell of Ba is wide enough to take in part of the neighbours' states, so its weight at the Fermi level can be too high.", "These states are calculated without spin–orbit coupling, which would split Au 5d, Ba 5p and Bi 6p."], "structure": {"cell": {"a": 4.586, "b": 5.698, "c": 9.861}, "sites": [["Ba", "1a", 0, 0, 0], ["Au", "1d", 0.5, 0, 0.5], ["Au", "1f", 0.5, 0.5, 0], ["Au", "2q", 0, 0, 0.3426], ["Au", "2r", 0, 0.5, 0.1829], ["Au", "4v", 0.5, 0.2469, 0.2481], ["Bi", "1g", 0, 0.5, 0.5]], "relaxed_in": "r²SCAN", "starting_structure": "a calculated one from the Alexandria database"}, "values": {"filled_shells": {"Ba 5p": {"electrons_per_atom": 6.0, "centre_eV": -13.69, "lower_mark_eV": -13.8, "upper_mark_eV": -13.2}, "Au 5d": {"electrons_per_atom": 9.8, "centre_eV": -4.31, "lower_mark_eV": -6.1, "upper_mark_eV": -2.5}, "Bi 6s": {"electrons_per_atom": 2.0, "centre_eV": -10.92, "lower_mark_eV": -11.5, "upper_mark_eV": -5.6}, "Bi 6p": {"electrons_per_atom": 3.3, "centre_eV": -2.52, "lower_mark_eV": -6.2, "upper_mark_eV": -0.2}}, "states_at_the_fermi_level_per_eV_per_atom": 0.32, "mean_states_per_eV_per_atom_in_ranges_from_the_fermi_level": {"−1.5 to 0 eV": 0.34, "−0.3 to 0 eV": 0.36, "0 to 0.3 eV": 0.3, "0 to 1.5 eV": 0.32}, "shares_at_the_fermi_level_percent": {"Bi 6p": 33, "Au 5d": 20, "Ba 5d": 9, "the rest": 38}, "states_at_the_fermi_level_per_eV_per_atom_of_its_element": {"Ba 5d": 0.33, "Au 5d": 0.079, "Bi 6s": 0.009, "Bi 6p": 1.27}}, "ground_state": {"method": "r²SCAN", "program": "our DFT code", "energy_above_hull_meV_per_atom": 28, "magnetic_order": "none"}, "notes_on_the_results": {"notes": ["Within 1.5 eV of the Fermi level the density of states, per eV and atom and averaged over about 0.1 eV, is highest (0.43) at −0.60 eV. Within 1.5 eV of the Fermi level it is lowest (0.21) at the lower end of that range.", "The remaining notes are on the crystal's structure and ground state.", "Spin–orbit coupling takes the ground state's density of states at the Fermi level from 0.32 to 0.42 per eV per atom."]}, "run_times": {"this_property": ["Our DFT code, r²SCAN single point with density of states, 2 runs (12 atoms, 192 k-points, 1,176-point k-mesh for the density of states): 38 to 57 s each on 16 vCPUs (AMD EPYC).", "Of these, the runs added for the analysis of the shells (methods run: r²SCAN) used 10 vCPU-minutes.", "Of these, the runs added for the analysis of the Fermi level (methods run: r²SCAN) used 15 vCPU-minutes.", "A calculation may also rest on runs that weren't added for it."]}}